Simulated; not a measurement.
{"series": "Pt adatoms at steps of Ti", "what_changes": "the step", "about": "These values are gathered from the members' own records, and the series may have further members that aren't given here. A pair of members is compared in the methods that have both. The methods disagree on it if two put it in opposite orders, each by more than any stated margin, and it's otherwise too close to tell if one is within that margin. Signs are counted likewise. A percentage is null where the mean size is within the margin. Agreement between methods doesn't show that they're right.", "quantities": [{"quantity": "barrier for hopping along the step's foot, in eV", "methods_and_checks": ["Plane-wave PAW in the DFT code. Sites and paths were searched on a learned potential that was corrected to each member's first method, and were converged in every semilocal one, while any hybrid's values are single points. The steps lie only four to six rows apart, and wider terraces weren't tried. That, the slab's thinness and its k-mesh can each move a small value by a large part of itself. A barrier for hopping is the highest saddle on the lowest route that was found from the adatom's lowest site to a copy of it, less that site's energy. Against 5 measured barriers along steps, r²SCAN+rVV10's median error is 35% (0.27 eV), and against 10 measured Ehrlich–Schwoebel barriers it is 0.15 eV (120% of their mean size), with 0.68 eV the worst. PBEsol's are 39% and 136%, and RPBE's 30% and 98%. Always guessing the median measured value would err by 18% and 0.05 eV (44%), so both miss our marks. It was noticed afterwards that one measured descent probably counts from a trap at the step's brink. Counted so, r²SCAN+rVV10's median error falls to 0.10 eV (85%), which still misses. Real steps have kinks, at which descent can be easier."], "members": [{"member": "a B step (with a triangular microfacet) of Ti(0001)", "note": "Its own record lists a doubt.", "PBEsol": 0.046, "RPBE": 0.16}, {"member": "an A step (with a square microfacet) of Ti(0001)", "note": "Its own record lists a doubt.", "PBEsol": 0.345, "r²SCAN+rVV10": 0.489, "RPBE": 0.392}]}, {"quantity": "Ehrlich–Schwoebel barrier, by a hop, in eV", "methods_and_checks": ["Plane-wave PAW in the DFT code. Sites and paths were searched on a learned potential that was corrected to each member's first method, and were converged in every semilocal one, while any hybrid's values are single points. The steps lie only four to six rows apart, and wider terraces weren't tried. That, the slab's thinness and its k-mesh can each move a small value by a large part of itself. An Ehrlich–Schwoebel barrier is the descent's saddle less that of the terrace's hop. Against 5 measured barriers along steps, r²SCAN+rVV10's median error is 35% (0.27 eV), and against 10 measured Ehrlich–Schwoebel barriers it is 0.15 eV (120% of their mean size), with 0.68 eV the worst. PBEsol's are 39% and 136%, and RPBE's 30% and 98%. Always guessing the median measured value would err by 18% and 0.05 eV (44%), so both miss our marks. It was noticed afterwards that one measured descent probably counts from a trap at the step's brink. Counted so, r²SCAN+rVV10's median error falls to 0.10 eV (85%), which still misses. Real steps have kinks, at which descent can be easier."], "members": [{"member": "a B step (with a triangular microfacet) of Ti(0001)", "note": "Its own record lists a doubt.", "PBEsol": 1.353, "RPBE": 1.028}, {"member": "an A step (with a square microfacet) of Ti(0001)", "note": "Its own record lists a doubt.", "PBEsol": 1.257, "r²SCAN+rVV10": 1.003, "RPBE": 0.908}], "agreement": {"margin": 0.02, "all methods": {"on_each_member's_sign": {"agree": 2, "disagree": 0}, "on_each_pair's_order": {"agree": 1, "disagree": 0}}, "RPBE against PBEsol": {"on_each_member's_sign": {"agree": 2, "disagree": 0}, "on_each_pair's_order": {"agree": 1, "disagree": 0}, "mean_difference": -0.337, "mean_absolute_difference_as_percent_of_the_mean_size": 25.8, "mean_absolute_difference_in_changes_between_members_as_percent_of_their_mean_size": 25.0}}}, {"quantity": "Ehrlich–Schwoebel barrier, by exchange, in eV", "methods_and_checks": ["Plane-wave PAW in the DFT code. Sites and paths were searched on a learned potential that was corrected to each member's first method, and were converged in every semilocal one, while any hybrid's values are single points. The steps lie only four to six rows apart, and wider terraces weren't tried. That, the slab's thinness and its k-mesh can each move a small value by a large part of itself. An Ehrlich–Schwoebel barrier is the descent's saddle less that of the terrace's hop. Against 5 measured barriers along steps, r²SCAN+rVV10's median error is 35% (0.27 eV), and against 10 measured Ehrlich–Schwoebel barriers it is 0.15 eV (120% of their mean size), with 0.68 eV the worst. PBEsol's are 39% and 136%, and RPBE's 30% and 98%. Always guessing the median measured value would err by 18% and 0.05 eV (44%), so both miss our marks. It was noticed afterwards that one measured descent probably counts from a trap at the step's brink. Counted so, r²SCAN+rVV10's median error falls to 0.10 eV (85%), which still misses. Real steps have kinks, at which descent can be easier."], "members": [{"member": "a B step (with a triangular microfacet) of Ti(0001)", "note": "Its own record lists a doubt.", "PBEsol": 0.125, "RPBE": 0.223}, {"member": "an A step (with a square microfacet) of Ti(0001)", "note": "Its own record lists a doubt.", "PBEsol": 0.244, "r²SCAN+rVV10": 0.056, "RPBE": 0.37}], "agreement": {"margin": 0.02, "all methods": {"on_each_member's_sign": {"agree": 2, "disagree": 0}, "on_each_pair's_order": {"agree": 1, "disagree": 0}}, "RPBE against PBEsol": {"on_each_member's_sign": {"agree": 2, "disagree": 0}, "on_each_pair's_order": {"agree": 1, "disagree": 0}, "mean_difference": 0.112, "mean_absolute_difference_as_percent_of_the_mean_size": 60.7, "mean_absolute_difference_in_changes_between_members_as_percent_of_their_mean_size": 23.5}}}, {"quantity": "energy at the step's foot, from the terrace, in eV", "methods_and_checks": ["Plane-wave PAW in the DFT code. Sites and paths were searched on a learned potential that was corrected to each member's first method, and were converged in every semilocal one, while any hybrid's values are single points. The steps lie only four to six rows apart, and wider terraces weren't tried. That, the slab's thinness and its k-mesh can each move a small value by a large part of itself. It is negative where the step's foot binds the adatom more strongly than the terrace does. It wasn't checked against measurements."], "members": [{"member": "a B step (with a triangular microfacet) of Ti(0001)", "note": "Its own record lists a doubt.", "PBEsol": -0.279, "RPBE": -0.236}, {"member": "an A step (with a square microfacet) of Ti(0001)", "note": "Its own record lists a doubt.", "PBEsol": -0.446, "r²SCAN+rVV10": -0.817, "RPBE": -0.429}], "agreement": {"margin": 0.02, "all methods": {"on_each_member's_sign": {"agree": 2, "disagree": 0}, "on_each_pair's_order": {"agree": 1, "disagree": 0}}, "RPBE against PBEsol": {"on_each_member's_sign": {"agree": 2, "disagree": 0}, "on_each_pair's_order": {"agree": 1, "disagree": 0}, "mean_difference": 0.03, "mean_absolute_difference_as_percent_of_the_mean_size": 8.3, "mean_absolute_difference_in_changes_between_members_as_percent_of_their_mean_size": 15.6}}}, {"quantity": "adsorption energy at the step's foot, in eV", "methods_and_checks": ["Plane-wave PAW in the DFT code. Sites and paths were searched on a learned potential that was corrected to each member's first method, and were converged in every semilocal one, while any hybrid's values are single points. The steps lie only four to six rows apart, and wider terraces weren't tried. That, the slab's thinness and its k-mesh can each move a small value by a large part of itself. An adsorption energy is from the clean slab and the free atom, and is negative where the atom binds. Against 26 measured adsorption energies of metal atoms, nearly all on metals, r²SCAN+rVV10's median error is 26% (0.53 eV; always guessing the measured median gives 15%), and it binds too strongly in 21. That misses our mark of 10%."], "members": [{"member": "a B step (with a triangular microfacet) of Ti(0001)", "note": "Its own record lists a doubt.", "PBEsol": -8.2, "r²SCAN+rVV10": -7.913, "RPBE": -6.831}, {"member": "an A step (with a square microfacet) of Ti(0001)", "note": "Its own record lists a doubt.", "PBEsol": -8.363, "r²SCAN+rVV10": -8.126, "RPBE": -7.024}], "agreement": {"margin": 0.02, "all methods": {"on_each_member's_sign": {"agree": 2, "disagree": 0}, "on_each_pair's_order": {"agree": 1, "disagree": 0}}, "r²SCAN+rVV10 against PBEsol": {"on_each_member's_sign": {"agree": 2, "disagree": 0}, "on_each_pair's_order": {"agree": 1, "disagree": 0}, "mean_difference": 0.262, "mean_absolute_difference_as_percent_of_the_mean_size": 3.2, "mean_absolute_difference_in_changes_between_members_as_percent_of_their_mean_size": 30.7}, "RPBE against PBEsol": {"on_each_member's_sign": {"agree": 2, "disagree": 0}, "on_each_pair's_order": {"agree": 1, "disagree": 0}, "mean_difference": 1.35, "mean_absolute_difference_as_percent_of_the_mean_size": 16.3, "mean_absolute_difference_in_changes_between_members_as_percent_of_their_mean_size": 18.4}}}]}